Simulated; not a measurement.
{"series": "decomposition of an adsorbed fragment, as the site changes (reaction: SiHCl₂* → SiHCl* + Cl*; crystal: Si; face: (001)-2×1; cover of the other sites: none; other atom's group: H)", "what_changes": "the site", "about": "These values are gathered from the members' own records, and the series may have further members that aren't given here. A pair of members is compared in the methods that have both. The methods disagree on it if two put it in opposite orders, each by more than any stated margin, and it's otherwise too close to tell if one is within that margin. Signs are counted likewise. A percentage is null where the mean size is within the margin. Agreement between methods doesn't show that they're right.", "quantities": [{"quantity": "the barrier from the lowest earlier minimum on the surface to the saddle, in eV", "methods_and_checks": ["Plane-wave PAW DFT on slabs in the DFT code, with no zero-point terms. A learned potential proposed the structures, r²SCAN+rVV10 converged them, and any other method is a single point on those. This sort of step missed our check against measurements. Against a barrier that we estimated from the measured lifetime of SiH₃ on Si(001) and an assumed prefactor, with zero-point terms added and the lowest of our mechanisms, r²SCAN+rVV10 was 0.34 eV too low (36% of its size). On the same structures the error was 0.34 eV (37%) in HSE06-D3(BJ), 0.53 eV (56%) in rev-vdW-DF2, 0.40 eV (43%) in RPBE. RPBE has no dispersion term, so can put a state that dispersion binds, as it does a large adsorbed molecule, far too high. The methods' agreement is therefore also counted without it."], "members": [{"member": "at neighbouring atoms of two dimers in one row (Si–SiHCl₂ and Si–H)", "note": "Its own record lists a doubt. Its path was built on a form of the surface that lies above the prepared one, by 0.18 eV in r²SCAN+rVV10.", "r²SCAN+rVV10": 1.02, "HSE06-D3(BJ)": 1.05, "rev-vdW-DF2": 0.77, "RPBE": 0.84}, {"member": "at the two atoms of one dimer (Si–SiHCl₂ and Si–H)", "note": "Its own record lists a doubt.", "r²SCAN+rVV10": 0.6, "HSE06-D3(BJ)": 0.62, "rev-vdW-DF2": 0.53, "RPBE": 0.71}], "agreement": {"margin": 0.03, "all methods but RPBE": {"on_each_member's_sign": {"agree": 2, "disagree": 0}, "on_each_pair's_order": {"agree": 1, "disagree": 0}}, "all methods": {"on_each_member's_sign": {"agree": 2, "disagree": 0}, "on_each_pair's_order": {"agree": 1, "disagree": 0}}, "HSE06-D3(BJ) against r²SCAN+rVV10": {"on_each_member's_sign": {"agree": 2, "disagree": 0}, "on_each_pair's_order": {"agree": 1, "disagree": 0}, "mean_difference": 0.025, "mean_absolute_difference_as_percent_of_the_mean_size": 3.1, "mean_absolute_difference_in_changes_between_members_as_percent_of_their_mean_size": 2.4}, "rev-vdW-DF2 against r²SCAN+rVV10": {"on_each_member's_sign": {"agree": 2, "disagree": 0}, "on_each_pair's_order": {"agree": 1, "disagree": 0}, "mean_difference": -0.16, "mean_absolute_difference_as_percent_of_the_mean_size": 19.8, "mean_absolute_difference_in_changes_between_members_as_percent_of_their_mean_size": 42.9}, "RPBE against r²SCAN+rVV10": {"on_each_member's_sign": {"agree": 2, "disagree": 0}, "on_each_pair's_order": {"agree": 1, "disagree": 0}, "mean_difference": -0.035, "mean_absolute_difference_as_percent_of_the_mean_size": 17.9, "mean_absolute_difference_in_changes_between_members_as_percent_of_their_mean_size": 69.0}}}, {"quantity": "the largest rise on the whole way from the reactants to the products, any desorption included, in eV", "methods_and_checks": ["Plane-wave PAW DFT on slabs in the DFT code, with no zero-point terms. A learned potential proposed the structures, r²SCAN+rVV10 converged them, and any other method is a single point on those. This sort of step missed our check against measurements. Against a barrier that we estimated from the measured lifetime of SiH₃ on Si(001) and an assumed prefactor, with zero-point terms added and the lowest of our mechanisms, r²SCAN+rVV10 was 0.34 eV too low (36% of its size). On the same structures the error was 0.34 eV (37%) in HSE06-D3(BJ), 0.53 eV (56%) in rev-vdW-DF2, 0.40 eV (43%) in RPBE. RPBE has no dispersion term, so can put a state that dispersion binds, as it does a large adsorbed molecule, far too high. The methods' agreement is therefore also counted without it."], "members": [{"member": "at neighbouring atoms of two dimers in one row (Si–SiHCl₂ and Si–H)", "note": "Its own record lists a doubt. Its path was built on a form of the surface that lies above the prepared one, by 0.18 eV in r²SCAN+rVV10.", "r²SCAN+rVV10": 1.02, "HSE06-D3(BJ)": 1.05, "rev-vdW-DF2": 0.77, "RPBE": 0.84}, {"member": "at the two atoms of one dimer (Si–SiHCl₂ and Si–H)", "note": "Its own record lists a doubt.", "r²SCAN+rVV10": 0.6, "HSE06-D3(BJ)": 0.62, "rev-vdW-DF2": 0.53, "RPBE": 0.71}], "agreement": {"margin": 0.03, "all methods but RPBE": {"on_each_member's_sign": {"agree": 2, "disagree": 0}, "on_each_pair's_order": {"agree": 1, "disagree": 0}}, "all methods": {"on_each_member's_sign": {"agree": 2, "disagree": 0}, "on_each_pair's_order": {"agree": 1, "disagree": 0}}, "HSE06-D3(BJ) against r²SCAN+rVV10": {"on_each_member's_sign": {"agree": 2, "disagree": 0}, "on_each_pair's_order": {"agree": 1, "disagree": 0}, "mean_difference": 0.025, "mean_absolute_difference_as_percent_of_the_mean_size": 3.1, "mean_absolute_difference_in_changes_between_members_as_percent_of_their_mean_size": 2.4}, "rev-vdW-DF2 against r²SCAN+rVV10": {"on_each_member's_sign": {"agree": 2, "disagree": 0}, "on_each_pair's_order": {"agree": 1, "disagree": 0}, "mean_difference": -0.16, "mean_absolute_difference_as_percent_of_the_mean_size": 19.8, "mean_absolute_difference_in_changes_between_members_as_percent_of_their_mean_size": 42.9}, "RPBE against r²SCAN+rVV10": {"on_each_member's_sign": {"agree": 2, "disagree": 0}, "on_each_pair's_order": {"agree": 1, "disagree": 0}, "mean_difference": -0.035, "mean_absolute_difference_as_percent_of_the_mean_size": 17.9, "mean_absolute_difference_in_changes_between_members_as_percent_of_their_mean_size": 69.0}}}, {"quantity": "the reaction energy, in eV", "methods_and_checks": ["Plane-wave PAW DFT on slabs in the DFT code, with no zero-point terms. A learned potential proposed the structures, r²SCAN+rVV10 converged them, and any other method is a single point on those. This sort of step missed our check against measurements. Against a barrier that we estimated from the measured lifetime of SiH₃ on Si(001) and an assumed prefactor, with zero-point terms added and the lowest of our mechanisms, r²SCAN+rVV10 was 0.34 eV too low (36% of its size). On the same structures the error was 0.34 eV (37%) in HSE06-D3(BJ), 0.53 eV (56%) in rev-vdW-DF2, 0.40 eV (43%) in RPBE. RPBE has no dispersion term, so can put a state that dispersion binds, as it does a large adsorbed molecule, far too high. The methods' agreement is therefore also counted without it."], "members": [{"member": "at neighbouring atoms of two dimers in one row (Si–SiHCl₂ and Si–H)", "note": "Its own record lists a doubt. Its path was built on a form of the surface that lies above the prepared one, by 0.18 eV in r²SCAN+rVV10.", "r²SCAN+rVV10": -0.81, "HSE06-D3(BJ)": -0.75, "rev-vdW-DF2": -0.7, "RPBE": -0.78}, {"member": "at the two atoms of one dimer (Si–SiHCl₂ and Si–H)", "note": "Its own record lists a doubt.", "r²SCAN+rVV10": -0.81, "HSE06-D3(BJ)": -0.76, "rev-vdW-DF2": -0.7, "RPBE": -0.75}], "agreement": {"margin": 0.03, "all methods but RPBE": {"on_each_member's_sign": {"agree": 2, "disagree": 0}, "on_each_pair's_order": {"agree": 0, "disagree": 0, "too_close_to_tell": 1}}, "all methods": {"on_each_member's_sign": {"agree": 2, "disagree": 0}, "on_each_pair's_order": {"agree": 0, "disagree": 0, "too_close_to_tell": 1}}, "HSE06-D3(BJ) against r²SCAN+rVV10": {"on_each_member's_sign": {"agree": 2, "disagree": 0}, "on_each_pair's_order": {"agree": 0, "disagree": 0, "too_close_to_tell": 1}, "mean_difference": 0.055, "mean_absolute_difference_as_percent_of_the_mean_size": 6.8, "mean_absolute_difference_in_changes_between_members_as_percent_of_their_mean_size": null}, "rev-vdW-DF2 against r²SCAN+rVV10": {"on_each_member's_sign": {"agree": 2, "disagree": 0}, "on_each_pair's_order": {"agree": 0, "disagree": 0, "too_close_to_tell": 1}, "mean_difference": 0.11, "mean_absolute_difference_as_percent_of_the_mean_size": 13.6, "mean_absolute_difference_in_changes_between_members_as_percent_of_their_mean_size": null}, "RPBE against r²SCAN+rVV10": {"on_each_member's_sign": {"agree": 2, "disagree": 0}, "on_each_pair's_order": {"agree": 0, "disagree": 0, "too_close_to_tell": 1}, "mean_difference": 0.045, "mean_absolute_difference_as_percent_of_the_mean_size": 5.6, "mean_absolute_difference_in_changes_between_members_as_percent_of_their_mean_size": null}}}]}